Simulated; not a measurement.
{"property": "hyperfine couplings of a paramagnetic defect, as ESR and ENDOR would see them", "host": "β-Ga₂O₃", "formula": "Ga2O3", "defect": "Fe on a site of Ga next to Li on a site of Ga", "symbol": "Fe_Ga–Li_Ga", "charge": 2, "spin_S": "3/2", "method": "HSE06 in the plane-wave PAW program VASP 6.6.1 (a patched build), in a supercell at a fixed spin. The starting structure and the spin came from an earlier search over sites, shapes and spins, in r²SCAN and HSE06 in our DFT code.", "no_result": "Its calculation didn't finish. So it has no couplings here, which says nothing of the real defect's.", "run_times": ["an HSE06 relaxation and hyperfine couplings in VASP, with no result as it passed its time limit: 60,004 s on 32 vCPUs (AMD EPYC).", "a rough start in PBEsol or PBEsol+U and an HSE06 relaxation of the other state, in VASP (170 atoms): 24,707 s on 32 vCPUs (AMD EPYC)."]}